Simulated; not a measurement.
{"series": "Capture at the levels of Tc_In in zinc-blende InP", "what_changes": "the charge", "about": "These values are gathered from the members' own records, and the series may have further members that aren't given here. A pair of members is compared in the methods that have both. The methods disagree on it if two put it in opposite orders, each by more than any stated margin, and it's otherwise too close to tell if one is within that margin. Signs are counted likewise. A percentage is null where the mean size is within the margin. Agreement between methods doesn't show that they're right.", "quantities": [{"quantity": "the level above the valence band, in eV", "methods_and_checks": ["DFT, in supercells of 120 to 224 sites, with the screened hybrid HSE06, r²SCAN with 1/ε∞ of exact exchange (DD-r²SCAN), the middle-range hybrid HISS and plain r²SCAN. Each has its own band edges and its own curves, along the line between the two charges' minima. A small v is a vacancy. HSE06's levels passed their lab check, missing 55 measured ones, mostly in Si, Ge and GaN, by 0.13 eV on average (10% of the gap), while HISS's and r²SCAN's failed it. HSE06's differences within a host missed by 0.14 eV, nearly their own mean size, its only three in oxides were about 0.4 eV too shallow, and no gate oxide or silicon nitride was checked."], "members": [{"member": "(+2/+1)", "note": "It's outside the gap in r²SCAN.", "HSE06": 0.03, "DD-r²SCAN": 0.14, "HISS": 0.06, "r²SCAN": -0.03}, {"member": "(+1/0)", "HSE06": 0.39, "DD-r²SCAN": 0.47, "HISS": 0.48, "r²SCAN": 0.26}], "agreement": {"margin": 0.03, "all methods": {"on_each_member's_sign": {"disagree": 0}, "on_each_pair's_order": {"disagree": 0}}, "DD-r²SCAN against HSE06": {"on_each_member's_sign": {"disagree": 0}, "on_each_pair's_order": {"disagree": 0}, "mean_difference": 0.095, "mean_absolute_difference_as_percent_of_the_mean_size": 45.2, "mean_absolute_difference_in_changes_between_members_as_percent_of_their_mean_size": 8.3}, "HISS against HSE06": {"on_each_member's_sign": {"disagree": 0}, "on_each_pair's_order": {"disagree": 0}, "mean_difference": 0.06, "mean_absolute_difference_as_percent_of_the_mean_size": 28.6, "mean_absolute_difference_in_changes_between_members_as_percent_of_their_mean_size": 16.7}, "r²SCAN against HSE06": {"on_each_member's_sign": {"disagree": 0}, "on_each_pair's_order": {"disagree": 0}, "mean_difference": -0.095, "mean_absolute_difference_as_percent_of_the_mean_size": 45.2, "mean_absolute_difference_in_changes_between_members_as_percent_of_their_mean_size": 19.4}}}, {"quantity": "the mean of the two charges' relaxation energies, in eV", "methods_and_checks": ["DFT, in supercells of 120 to 224 sites, with the screened hybrid HSE06, r²SCAN with 1/ε∞ of exact exchange (DD-r²SCAN), the middle-range hybrid HISS and plain r²SCAN. Each has its own band edges and its own curves, along the line between the two charges' minima. A small v is a vacancy. These missed their lab check: 20 in HSE06, mostly in GaN, were too large by 0.17 eV on average (53% of their mean), as an offset and not a factor, though changes within a host were good to 28%."], "members": [{"member": "(+2/+1)", "HSE06": 0.11, "HISS": 0.13, "r²SCAN": 0.09}, {"member": "(+1/0)", "HISS": 0.11, "r²SCAN": 0.09}]}, {"quantity": "the classical barrier to capturing a hole, in eV, where the level is in the gap and the curves give one under 2.5", "methods_and_checks": ["DFT, in supercells of 120 to 224 sites, with the screened hybrid HSE06, r²SCAN with 1/ε∞ of exact exchange (DD-r²SCAN), the middle-range hybrid HISS and plain r²SCAN. Each has its own band edges and its own curves, along the line between the two charges' minima. A small v is a vacancy. These missed their lab check: half of 16 in HSE06 were 0.12 to 2.3 eV where the measured activation energy is under 0.09, so a high one doesn't show that the real capture is slow."], "members": [{"member": "(+2/+1)", "HSE06": 0.01, "DD-r²SCAN": 0.0, "HISS": 0.01}, {"member": "(+1/0)", "note": "HSE06's rests on an extended curve."}]}]}